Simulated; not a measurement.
{"formula": "NbPd6Ag", "space_group": "P4/mmm", "property": "relaxed structure and formation energy", "method": {"name": "r²SCAN", "program": "dft", "known_error": "On alloys and other crystals with few anions or none in our tests, it missed measured formation enthalpies by 0.05 eV per atom and volumes by 1.5% on average. Its competing phases and elements may have used any of our builds. Put on one zero, their energies agreed within 0.13 meV per atom in nine of ten, but about one magnetic run in fifty ended in another state."}, "notes": ["A learned potential took the relaxation's first steps, and DFT finished it. No distortion of lower symmetry was looked for, except any that an order of spins or orbitals brings, so the crystal may be unstable against one.", "The hull is built from a list of measured and predicted phases of these elements, in the same method. Most of those were relaxed by a learned potential and then loosely by DFT, which in a few left the potential's cell as it was.", "In our tests the cohesive energies of 22 transition metals missed by 0.4 eV per atom on average, and a compound carries its elements' errors in proportion.", "The states at the Fermi level are averaged over about 0.1 eV.", "A label such as Pd1 counts that element's sites, in the structure's order.", "The formation energy is relative to bcc Nb, fcc Pd (ferromagnetic in r²SCAN, unlike the real metal; the moments lower that metal by about 10 meV per Pd atom) and fcc Ag.", "Our list of phases has no other structure of this formula, so none was compared."], "values": {"formation_energy_eV_per_atom": -0.302, "energy_above_hull_meV_per_atom": 0, "cohesive_energy_eV_per_atom": 4.54, "band_gap_eV": 0.0, "states_at_fermi_level_per_eV_per_atom": 0.62, "unenhanced_sommerfeld_coefficient_mJ_per_K2_per_mol_of_atoms": 1.45, "density_g_per_cm3": 11.33, "volume_Å3_per_atom": 15.38, "magnetic_order": "none", "dimensions_of_bonding": 3, "is_polar": false, "nearest_neighbours_Å": {"Nb–Pd": 2.74, "Pd–Pd": 2.74, "Pd–Ag": 2.79}, "neighbours": {"Nb": "12 Pd (8 at 2.74 and 4 at 2.79 Å) [cuboctahedron]", "Pd1": "8 Pd at 2.74 Å and 4 Nb at 2.79 Å [cuboctahedron]", "Pd2": "4 Ag at 2.79 Å and 8 Pd at 2.85 Å [cuboctahedron]", "Pd3": "2 Nb at 2.74 Å, 8 Pd (2 at 2.74, 4 at 2.79 and 2 at 2.85 Å) and 2 Ag at 2.85 Å [cuboctahedron]", "Ag": "12 Pd (4 at 2.79 and 8 at 2.85 Å) [cuboctahedron]"}, "shortest_distances_of_other_pairs_Å": {"Nb–Ag": 3.94, "Nb–Nb": 3.95, "Ag–Ag": 3.95}, "lowest_mixture_of_other_formulas": [{"formula": "NbPd5Ag2", "space_group": "I4/mmm", "share_of_atoms": 0.5, "formation_energy_eV_per_atom": -0.28, "structure_is_from": "Alexandria"}, {"formula": "NbPd8", "space_group": "I4/mmm", "share_of_atoms": 0.375, "formation_energy_eV_per_atom": -0.299, "structure_is_from": "OQMD"}, {"formula": "NbPd5", "space_group": "Cmmm", "share_of_atoms": 0.125, "formation_energy_eV_per_atom": -0.357, "structure_is_from": "Alexandria"}], "energy_above_that_mixture_meV_per_atom": -6}, "structure": {"cell": {"a": 3.95, "c": 7.887}, "sites": [["Nb", "1a", 0, 0, 0], ["Pd", "1c", 0.5, 0.5, 0], ["Pd", "1d", 0.5, 0.5, 0.5], ["Pd", "4i", 0, 0.5, 0.24], ["Ag", "1b", 0, 0, 0.5]], "relaxed_in": "r²SCAN", "before_relaxation": {"source": "a calculated one from the Alexandria database", "space_group": "P4/mmm", "cell": {"a": 3.991, "c": 7.953}, "sites": [["Nb", "1a", 0, 0, 0], ["Pd", "1c", 0.5, 0.5, 0], ["Pd", "1d", 0.5, 0.5, 0.5], ["Pd", "4i", 0, 0.5, 0.2405], ["Ag", "1b", 0, 0, 0.5]]}}, "notes_on_the_results": {"notes": ["The relaxed crystal is itself among the listed phases, one from Alexandria.", "No lower state came from starting with parallel or opposed spins."]}, "run_times": {"relaxation_and_ground_state": ["The learned potential PET-MAD, first guess at the structure, which DFT may not use (8 atoms): 15 s on 4 vCPUs (AMD EPYC).", "r²SCAN single point, 11 runs: from 7 s (8 atoms, 392 k-points, light settings) to 31 s (16 atoms, 196 k-points, spin-polarised, light settings) on 4 vCPUs (AMD EPYC), summing to 2.5 min.", "r²SCAN single point (16 atoms, 150 k-points, spin-polarised, light settings): 14 s on 16 vCPUs (AMD EPYC).", "r²SCAN relaxation (8 atoms, 294 k-points, 4 steps): 12 s on 4 vCPUs (AMD EPYC).", "r²SCAN relaxation (8 atoms, 810 k-points, 5 steps): 8 s on 16 vCPUs (AMD EPYC).", "r²SCAN single point with band energies (8 atoms, 384 k-points, bands at 186 k-points): 16 s on 4 vCPUs (AMD EPYC).", "Together these used 19 vCPU-minutes."]}}